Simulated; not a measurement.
{"formula": "Ca3InAs3", "space_group": "Pnma", "property": "effective masses", "method": {"name": "r²SCAN+rVV10 without spin–orbit coupling or phonons, as the bare bands' conductivity masses, averaged over each edge's carriers at 300 K", "program": "The DFT code and BoltzTraP2 26.3.1", "known_error": "In our tests against HSE06 with spin–orbit coupling, r²SCAN's mean masses were 8% off for the electrons of 12 semiconductors and 13% off for the holes of nine, which were mostly too light."}, "notes": ["A carrier's mass is the harmonic mean over directions.", "The distance to the next band is the least at one k-point, among the states within 0.1 eV of the edge.", "Spin–orbit coupling on its heavy atoms can change the masses markedly."], "caution": "The crystal's structure or ground state is in some doubt; see the notes after the results.", "values": {"electron_mass_mₑ": 0.33, "electron_masses_by_direction_mₑ": {"along b": 0.15, "along a": 0.51, "along c": 2.8}, "electron_density_of_states_mass_mₑ": 0.67, "effective_density_of_conduction_states_at_300_K_per_cm3": 1.4e+19, "conduction_bottom_at": "Γ", "distance_to_the_next_conduction_band_eV": 0.0, "hole_mass_mₑ": 0.51, "hole_masses_by_direction_mₑ": {"along b": 0.41, "along c": 0.46, "along a": 0.8}, "hole_density_of_states_mass_mₑ": 0.82, "effective_density_of_valence_states_at_300_K_per_cm3": 1.9e+19, "valence_top_at": "Γ", "distance_to_the_next_valence_band_eV": 0.0}, "structure": {"cell": {"a": 12.276, "b": 4.255, "c": 13.707}, "sites": [["Ca", "4c", 0.0619, 0.25, 0.1053], ["Ca", "4c", 0.2694, 0.25, 0.2871], ["Ca", "4c", 0.3448, 0.25, 0.0037], ["In", "4c", 0.0548, 0.25, 0.6999], ["As", "4c", 0.0506, 0.25, 0.3666], ["As", "4c", 0.108, 0.25, 0.8897], ["As", "4c", 0.2581, 0.25, 0.6261]], "relaxed_in": "r²SCAN+rVV10", "starting_structure": "a calculated one from the Alexandria database"}, "ground_state": {"method": "r²SCAN+rVV10", "program": "dft", "energy_above_hull_meV_per_atom": 0, "magnetic_order": "none"}, "notes_on_the_results": {"notes": ["Two bands meet at the valence top, to within 5 meV.", "The remaining notes are on the crystal's structure and ground state.", "At its size, the gap in r²SCAN+rVV10 is typically 20 to 40% too narrow, by our tests, and can be under half the real one."]}, "run_times": {"this_property": ["r²SCAN+rVV10 single point with band energies, 6 runs (28 atoms, 12 k-points): from 20 s (bands at 24 k-points) to 3.0 min (bands at 320 k-points) on 16 vCPUs (AMD EPYC), summing to 10 min.", "BoltzTraP2, band interpolation and Boltzmann transport (28 atoms, 10 bands, 478 irreducible k-points): 9 s on 4 vCPUs (AMD EPYC).", "Together these used 2.7 vCPU-hours."]}}